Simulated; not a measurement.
{"formula": "NaBiO3", "space_group": "R-3", "property": "an insulator's gap by self-consistent GW, the same whatever the starting functional", "method": {"name": "QSGW, starting from the crystal as relaxed in r²SCAN", "program": "VASP 6.6.1; our DFT code", "as_run": ["QSGW, by VASP on top of our DFT code's G₀W₀, on the structure that r²SCAN relaxed in our DFT code, without spin–orbit coupling or phonons. Starting from HSE06, the levels and orbitals are iterated in both G and the screening."], "by_quantity": ["band gap, least direct gap: QSGW"], "in_general": "Quasiparticle self-consistent GW iterates the levels and orbitals until they reproduce themselves, so it doesn't depend on the starting functional. Its screening lacks the attraction between electrons and holes and is too weak, so its gaps were 0.55 eV wider than measured ones on average over 154 crystals (Großmann and colleagues, 2025). Spin–orbit coupling and phonons, which both narrow gaps, are left out. Our DFT code calculates the first step and VASP the further cycles. Our own scripts extrapolate the first step in plane waves and k-points, add the cycles' change, corrected for their coarse mesh, and interpolate onto denser bands."}, "notes": ["QSGW, by VASP on top of our DFT code's G₀W₀, on the structure that r²SCAN relaxed in our DFT code, without spin–orbit coupling or phonons. Starting from HSE06, the levels and orbitals are iterated in both G and the screening."], "values": {"band_gap_by_QSGW_in_eV": 4.23, "least_direct_gap_by_QSGW_in_eV": 4.34}, "structure": {"cell": {"a": 5.586, "c": 15.893}, "sites": [["Na", "6c", 0, 0, 0.1388], ["Bi", "6c", 0, 0, 0.3433], ["O", "18f", 0.0169, 0.3869, 0.9254]], "relaxed_in": "r²SCAN", "starting_structure": "a measured one from the Crystallography Open Database"}, "notes_on_the_results": {"notes": ["Band gap by QSGW: 4.23 eV, indirect, from a point near k = (0.5, −0.31, 0.22) to Γ. The least direct gap is 4.34 eV, at Γ. Here k is in the reciprocal axes of the conventional cell.", "Between the two edge states HSE06 gives a gap of 2.63 eV, one step of GW from it gives 3.49 and QSGW gives 4.23.", "Spin–orbit coupling widens r²SCAN's gap by 0.03 eV, which isn't included."], "on_the_method": {"caveats": ["The numerical error is about ±0.13 eV, its largest part from interpolating between the mesh's k-points."], "uncertainty_of_the_calculation": {"band gap": "0.13 eV"}}}, "run_times": {"this_calculation": ["Our DFT code, G₀W₀@HSE06 quasiparticle energies with their ground state (10 atoms, 16 k-points, 367 bands, 100 eV screening cutoff): 22 s on 4 vCPUs (Intel Xeon).", "Our DFT code, G₀W₀@HSE06 quasiparticle energies with their ground state (10 atoms, 50 k-points, 367 bands, 100 eV screening cutoff): 16 s on 16 vCPUs (AMD EPYC).", "Our DFT code, G₀W₀@r²SCAN quasiparticle energies with their ground state, 4 runs (10 atoms, 4 k-points): from 6 s (367 bands, 100 eV screening cutoff) to 22 s (1,413 bands, 260 eV screening cutoff) on 4 vCPUs (Intel Xeon), summing to 49 s.", "Our DFT code, r²SCAN single point with band energies, 2 runs (10 atoms, 4×4×4 k-mesh): 4 s (bands at 8 k-points) and 5 s (bands at 2 k-points) on 4 vCPUs (Intel Xeon).", "Our DFT code, r²SCAN+SOC single point with band energies (10 atoms, 4×4×4 k-mesh, with a search for the band edges over many further k-points): 14 s on 16 vCPUs (AMD EPYC)."]}}